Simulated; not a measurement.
{"formula": "CoPt3", "space_group": "Imm2", "property": "orbital make-up of the electronic states", "method": {"name": "r²SCAN, with Löwdin's projections of the states", "program": "our DFT code", "known_error": "In our tests on 61 crystals, our DFT code and VASP agreed within 0.05 eV on a centre and 1 point on a share nine times in ten, but another choice of orbitals often changes a share by 10 to 60% of itself, and typically moves a centre by 0.1 eV, or by 0.3 for an early metal's d and 0.7 for a metal's p."}, "notes": ["Our DFT code projects the states on free atoms' orbitals, made orthogonal by Löwdin's method, and our own script averages over energy, so counts and shares are approximate.", "A shell's centre is the mean energy of the middle 80% of its filled states, over all its element's atoms, and its marks are the means around their 10% and 90% points. Its count includes its share of the bonds, so a formally empty shell has one too.", "Energies are from the Fermi level, and states are counted down to −12 eV. A shell may have gaps between its marks, so its centre is a mean and needn't be a level. Weight in a distant band can pull a mark far out, and the centre too.", "Densities of states are of both spins, and are converged to about 5%, except beside narrow peaks and in dips. Those at the Fermi level are averaged over about 0.1 eV, so beside a steep edge they take in its tail.", "The rest of the states lies in shells that aren't named, such as most elements' outer s, or in no orbital, as between the atoms. Most metals' empty p shells aren't projected on, so their neighbours' counts and shares take in part of that weight.", "These states are calculated without spin–orbit coupling, which would split Pt 5d.", "The remaining notes are on the crystal's structure and ground state.", "r²SCAN puts the magnetic metals Cr, Fe and Co too low in energy beside many of their compounds, so one that has been made can seem unstable, most of all where that element is among its competing phases.", "r²SCAN can give a metal moments that are too large, or that the real one lacks, and can choose the wrong order."], "values": {"filled_shells": {"Co 3d": {"electrons_per_atom": 7.6, "centre_eV": -2.89, "lower_mark_eV": -5.1, "upper_mark_eV": -0.7}, "Pt 5d": {"electrons_per_atom": 9.0, "centre_eV": -3.6, "lower_mark_eV": -6.2, "upper_mark_eV": -0.9}}, "states_at_the_fermi_level_per_eV_per_atom": 0.98, "mean_states_per_eV_per_atom_in_ranges_from_the_fermi_level": {"−1.5 to 0 eV": 1.17, "−0.3 to 0 eV": 0.93, "0 to 0.3 eV": 0.95, "0 to 1.5 eV": 0.78}, "shares_at_the_fermi_level_percent": {"Pt 5d": 65, "Co 3d": 26, "the rest": 10}, "states_at_the_fermi_level_per_eV_per_atom_of_its_element": {"Co 3d": 1.02, "Pt 5d": 0.85}}, "structure": {"cell": {"a": 2.733, "b": 9.008, "c": 4.737}, "sites": [["Co", "2a", 0, 0, 0], ["Pt", "2b", 0, 0.5, 0.0134], ["Pt", "4d", 0, 0.2585, 0.6649]], "relaxed_in": "r²SCAN", "starting_structure": "a calculated one from the Alexandria database"}, "ground_state": {"method": "r²SCAN", "program": "our DFT code", "energy_above_hull_meV_per_atom": 95, "magnetic_order": "ferromagnetic", "kind_of_order_is_decided_in_this_method": false}, "notes_on_the_results": {"notes": ["Within 1.5 eV of the Fermi level the density of states, per eV and atom and averaged over about 0.1 eV, is highest (1.38) at −0.45 eV. Within 1.5 eV of the Fermi level it is lowest (0.33) at the upper end of that range.", "The remaining notes are on the crystal's structure and ground state.", "The crystal lies 95 meV per atom above another structure of this formula, a measured one (COD 1524398) in space group Pm-3m."]}, "run_times": {"this_property": ["Our DFT code, r²SCAN single point with density of states (8 atoms, 756 k-points, 29,403-point k-mesh for the density of states, spin-polarised): 59 min on 16 vCPUs (Intel Xeon)."]}}